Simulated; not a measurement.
{"formula": "V3Ir2Pt3", "space_group": "Immm", "property": "electric field gradients and quadrupole couplings", "method": {"name": "r²SCAN", "program": "dft", "known_error": "These runs use the DFT code's usual PAW data, as the ground state did."}, "notes": ["The gradients are for atoms at rest. Vzz is the tensor's principal value of largest size. A coupling is the size of eQVzz/h, for the isotope's tabulated quadrupole moment Q (Stone, IAEA, INDC(NDS)-0833, 2021). A site's number counts its element's sites in the structure's order.", "Spin–orbit coupling is left out, which can move the gradients at and beside Ir and Pt. In our tests it moved some heavy elements' by next to nothing, and Bi's in Bi₂Se₃ by over half.", "The remaining notes are on the crystal's structure and ground state.", "r²SCAN can give a metal moments that are too large, or that the real one lacks, and can choose the wrong order.", "r²SCAN's large moments on V made several metals' volumes over 5% too large in our tests."], "caution": "Some of these results are doubtful; see the notes after them.", "structure": {"cell": {"a": 3.832, "b": 3.879, "c": 15.385}, "sites": [["V", "2a", 0, 0, 0], ["V", "4j", 0.5, 0, 0.3635], ["Ir", "4i", 0, 0, 0.2524], ["Pt", "2c", 0.5, 0.5, 0], ["Pt", "4j", 0.5, 0, 0.1211]], "relaxed_in": "r²SCAN", "starting_structure": "a calculated one from the Alexandria database"}, "values": {"sites": {"V1": {"Vzz_1e21_V_per_m2": -3.07, "asymmetry": 0.95, "isotope": "51V", "quadrupole_coupling_size_MHz": 3.86, "highest_NQR_line_MHz": 0.749}, "V2": {"Vzz_1e21_V_per_m2": 0.66, "asymmetry": 0.12, "isotope": "51V", "quadrupole_coupling_size_MHz": 0.835, "highest_NQR_line_MHz": 0.179}, "Ir": {"Vzz_1e21_V_per_m2": 2.95, "asymmetry": 0.8, "Vzz_axis": "along a", "isotope": "191Ir", "quadrupole_coupling_size_MHz": 58.2, "highest_NQR_line_MHz": 32.0}, "Pt1": {"Vzz_1e21_V_per_m2": 4.46, "asymmetry": 0.26}, "Pt2": {"Vzz_1e21_V_per_m2": 6.4, "asymmetry": 0.13}}}, "ground_state": {"method": "r²SCAN", "program": "dft", "energy_above_hull_meV_per_atom": 60, "magnetic_order": "ferrimagnetic"}, "notes_on_the_results": {"notes": ["By Löwdin's projections in the DFT code, Ir's d orbitals hold 7.92 electrons, and dxy + dx²−y² − (dxz + dyz)/2 − dz² is +0.04, with z along the axis of Vzz. These counts move charge from anions to cations, so they compare only between sites with like neighbours, and to about 0.03 electron. A positive imbalance makes Vzz more positive, but uneven p orbitals, which aren't counted, often outweigh it.", "The gradient at Pt1 and Pt2 is what is left of large parts that cancel.", "The gradient at Ir is less sure than the known error says.", "At V1, V2, Pt1 and Pt2, a coarser mesh of k-points may change the gradient by up to a quarter, or by 0.04 × 10²¹ V/m² where it is small.", "We haven't compared a gradient at Pt1 and Pt2 with measurement, so the known error doesn't cover it.", "The gradients are those of the magnetic state, whose order, uneven filling of the orbitals or slight distortion can give a site a gradient or an asymmetry that the structure's symmetry forbids. Where it makes a site's atoms differ, the largest is given. Vzz runs from +2.64 to +2.95 at Ir, from −3.07 to +2.46 at V1 and from +4.13 to +4.46 at Pt1. An NQR line leaves out the hyperfine field of that order, which would split it.", "Where the asymmetry is near 1, Vzz's sign and axis say little."]}, "run_times": {"this_property": ["r²SCAN single point with electric field gradients (16 atoms, 864 k-points, spin-polarised): 4.8 min on 16 vCPUs (Intel Xeon).", "r²SCAN single point with electric field gradients on a coarser k-mesh as a check (16 atoms, 400 k-points, spin-polarised): 2.5 min on 16 vCPUs (Intel Xeon).", "r²SCAN single point (16 atoms, 400 k-points, spin-polarised): 2.1 min on 16 vCPUs (AMD EPYC).", "Together these used 2.5 vCPU-hours."]}}